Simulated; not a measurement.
{"molecule": "CH3OO", "what": "The cross section and rate for the ionisation of methylperoxyl radical by electrons, with its polarisability, in the gas", "formula": "CH3O2", "smiles": "CO[O]", "about": "Each species is calculated as one molecule in vacuum, in its lowest form found. Molecules are chosen to fill series, and some have never been made.", "series": ["The ions of the peroxyl radicals XOO, in the gas"], "method": {"structure": "The lowest form found of the neutral, a doublet, from starts that the learned potential OrbMol-v2 proposed. It was relaxed in ωB97X-D3(BJ), in PySCF.", "cross_section": "The binary-encounter-Bethe (BEB) model of Kim and Rudd (Phys. Rev. A 50, 3954), a formula with no fitted constant, on the binding and kinetic energies of Hartree–Fock orbitals from PySCF 2.15.1. Those are in def2-TZVP. The level with the largest share (96%) of the orbital that ωB97X-D3(BJ)'s ion lacks is moved to ωB97M-V's vertical ionisation energy, as is any that lies above that, and the others keep Hartree–Fock's energies, which are often too deep. The rates depend strongly on those levels, so they're rougher than the peak. It's the total over all the ions that a collision gives, but leaves out excitation followed by autoionisation. Orbitals of like energies are listed together.", "on_G₀W₀'s_levels": "The same sum, on ωB97X-D3(BJ)'s orbitals in that basis, with their binding energies from PySCF's G₀W₀ (density-fitted, by analytic continuation), and with no level moved. Each estimates a band of the photoelectron spectrum, without spin–orbit coupling, though beyond about 20 eV a real band often breaks up into satellites. Levels that DFT puts deeper than 40 eV only keep DFT's energies, and are marked so. A level's make-up is Löwdin's, in the free atoms' orbitals. Each spin has levels of its own, which only roughly stand for the ion's multiplets.", "dipole_and_polarisability": "ωB97M-V without its VV10 term, in PySCF, with all electrons in x2c-TZVPPall and diffuse functions. The polarisability is the electronic part alone, from the dipole in small static fields."}, "checks_against_measurements": ["On 13 measured peak cross sections of main-group molecules (etchants, CO2 and halides of Si, Ga, Ge and Sn), BEB on Hartree–Fock's levels is off by a mean of 1.54 Å² (20.6%), and it misses the limits that were set beforehand (20% in values, 50% in their differences, and 85% of those with the right sign). Its mean signed error is -9.8%, and its largest is 3.71 Å². Its differences between related molecules are 38% off, and 10 of the 11 that are clearly not zero have the right sign. On those 13, BEB on G₀W₀'s levels is off by 22.7%, and misses the limits too. On 7 more (alcohols, oxides of nitrogen and C2H2), which are too few to judge, the two are off by 12.5% and 20.6%, or 16.1% and 19.5% with a rough value for SiMe4.", "The rates, and the cross sections away from the peak, aren't checked.", "On 240 measured photoelectron bands up to 20 eV, of 50 small closed-shell molecules with no metal (matched in order), G₀W₀ is off by a mean of 0.24 eV (1.6%) and at most 1.0 eV, which passes the limit of 3% that was set beforehand. On 58 measured first bands of closed shells, many with heavy atoms, G₀W₀ is off by a mean of 0.15 eV (1.3%) and at most 0.5 eV, which passes the limit of 3% that was set beforehand. Radicals' aren't checked.", "On 16 measured polarisabilities (of hydrides, halides, three metallocenes and OsO4), ωB97M-V is off by a mean of 0.31 Å³ (3.6%), which passes the limit of 6% that was set beforehand, as do its trends. It had no case like this one, so this counts as unchecked."], "vertical_ionisation_energy_eV": {"ωB97M-V": 10.6, "PBE0-D3(BJ)": 10.52, "r²SCAN-D4": 10.36, "B2GP-PLYP-D3(BJ)": 10.55, "CCSD(T)": 10.6}, "Hartree–Fock_orbitals_[binding_eV,kinetic_eV,electrons]": [[12.5, 70.7, 1, "moved to the ionisation energy"], [13.1, 68.4, 1], [13.4, 72.1, 1], [13.6, 49.5, 1], [15.4, 40.7, 2], [16.6, 42.7, 1], [17.8, 35.9, 1], [18.4, 57.4, 1], [18.8, 49.4, 1], [19.0, 58.4, 1], [19.2, 52.1, 1], [20.8, 59.0, 1], [25.0, 53.1, 1], [25.6, 48.9, 1], [30.5, 70.8, 1], [32.9, 80.0, 1], [41.3, 71.8, 1], [43.0, 74.8, 1], [307.4, 436.0, 2], [562.0, 794.6, 4]], "BEB_cross_section_Å²": {"12 eV": 0.0473, "15 eV": 0.257, "20 eV": 1.05, "30 eV": 2.75, "50 eV": 4.54, "70 eV": 5.19, "100 eV": 5.36, "200 eV": 4.63, "500 eV": 2.9, "1000 eV": 1.81}, "its_peak": {"eV": 96, "Å²": 5.37}, "BEB_rate_coefficient_for_Maxwellian_electrons_m³_per_s": {"kT = 2 eV": {"value": 4.2e-17, "with_the_methods'_highest_and_lowest_ionisation_energies": [4.2e-17, 4.6e-17]}, "kT = 3 eV": {"value": 4.5e-16, "with_the_methods'_highest_and_lowest_ionisation_energies": [4.5e-16, 4.8e-16]}, "kT = 5 eV": {"value": 3.9e-15, "with_the_methods'_highest_and_lowest_ionisation_energies": [3.9e-15, 4e-15]}, "kT = 10 eV": {"value": 2.7e-14, "with_the_methods'_highest_and_lowest_ionisation_energies": [2.7e-14, 2.7e-14]}}, "on_G₀W₀'s_levels": {"G₀W₀_levels_[binding_eV,kinetic_eV,electrons,make-up]": [[10.8, 71.2, 1, "92% O 2p"], [11.2, 76.4, 1, "92% O 2p"], [11.4, 72.7, 1, "92% O 2p"], [13.5, 50.0, 1, "63% O 2p"], [14.6, 46.9, 1, "36% O 2p, 32% C 2p"], [14.8, 44.7, 1, "35% C 2p, 31% O 2p"], [15.0, 43.3, 1, "36% O 2p, 36% C 2p"], [17.0, 36.9, 1, "41% C 2p, 37% O 2p"], [17.4, 59.4, 1, "62% O 2p"], [17.5, 48.3, 2, "53% O 2p, 24% C 2p"], [17.9, 49.9, 1, "69% O 2p, 20% C 2p"], [18.0, 61.5, 1, "59% O 2p"], [22.6, 56.4, 1, "27% O 2s, 27% C 2s"], [23.1, 54.0, 1, "31% C 2s, 28% H 1s"], [27.0, 69.9, 1, "47% O 2s, 24% O 2p"], [27.9, 75.7, 1, "55% O 2s, 22% O 2p"], [36.1, 73.3, 1, "75% O 2s"], [37.1, 75.0, 1, "76% O 2s"], [281.4, 435.5, 2, "99% C 1s", "DFT's"], [525.3, 793.9, 4, "100% O 1s", "DFT's"]], "BEB_cross_section_Å²": {"12 eV": 0.0776, "15 eV": 0.4, "20 eV": 1.42, "30 eV": 3.34, "50 eV": 5.27, "70 eV": 5.92, "100 eV": 6.06, "200 eV": 5.17, "500 eV": 3.21, "1000 eV": 1.99}, "its_peak": {"eV": 92, "Å²": 6.07}, "BEB_rate_coefficient_for_Maxwellian_electrons_m³_per_s": {"kT = 2 eV": 6.3e-17, "kT = 3 eV": 6.4e-16, "kT = 5 eV": 5.2e-15, "kT = 10 eV": 3.3e-14}, "agreement": "Its first level, at 10.81 eV, is 2% above ωB97M-V's vertical ionisation energy. Its peak is 13% above that on Hartree–Fock's levels, and its rate at kT = 3 eV is 41% above theirs."}, "in_ωB97M-V": {"dipole_moment_D": 2.75, "mean_polarisability_Å³": 3.82}, "atoms_in_ωB97X-D3(BJ)_Å": "C 0.000 0.000 0.000; O 1.304 -0.558 -0.261; O 2.245 0.254 0.129; H -0.101 0.937 -0.548; H -0.107 0.167 1.072; H -0.715 -0.742 -0.355", "run_times": ["ωB97X-D3(BJ) relaxations of a neutral species, with its vibrations, and its single points in four functionals and with spin–orbit coupling, and its ions at that structure, its Hartree–Fock orbitals and its dipole in small fields, in PySCF (6 atoms): 242 s on 4 vCPUs (AMD EPYC).", "ωB97X-D3(BJ) single points of a neutral and its cation, with the neutral's Hartree–Fock orbitals and G0W0 levels, in PySCF (6 atoms): 14 s on 4 vCPUs (AMD EPYC)."]}